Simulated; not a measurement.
{"formula": "Sr2Pd12Cu5", "space_group": "R-3m", "property": "relaxed structure and formation energy", "method": {"name": "r²SCAN", "program": "dft", "known_error": "On alloys and other crystals with few anions or none in our tests, it missed measured formation enthalpies by 0.05 eV per atom and volumes by 1.5% on average. Its competing phases and elements may have used any of our builds. Put on one zero, their energies agreed within 0.13 meV per atom in nine of ten, but about one magnetic run in fifty ended in another state."}, "notes": ["A learned potential took the relaxation's first steps, and DFT finished it. No distortion of lower symmetry was looked for, except any that an order of spins or orbitals brings, so the crystal may be unstable against one.", "The hull is built from a list of measured and predicted phases of these elements, in the same method. Most of those were relaxed by a learned potential and then loosely by DFT, which in a few left the potential's cell as it was.", "In our tests the cohesive energies of 22 transition metals missed by 0.4 eV per atom on average, and a compound carries its elements' errors in proportion.", "The states at the Fermi level are averaged over about 0.1 eV.", "A label such as Pd1 counts that element's sites, in the structure's order.", "The formation energy is relative to fcc Sr (ferromagnetic in r²SCAN, unlike the real metal; the moments lower that metal by about 8 meV per Sr atom), fcc Pd (ferromagnetic in r²SCAN, unlike the real metal; the moments lower that metal by about 10 meV per Pd atom) and fcc Cu.", "Our list of phases has no other structure of this formula, so none was compared."], "structure": {"cell": {"a": 9.032, "c": 13.156}, "sites": [["Sr", "6c", 0, 0, 0.3455], ["Pd", "18f", 0.2907, 0, 0], ["Pd", "18h", 0.1584, 0.8416, 0.1821], ["Cu", "6c", 0, 0, 0.0933], ["Cu", "9d", 0.5, 0, 0.5]], "relaxed_in": "r²SCAN", "before_relaxation": {"source": "a calculated one from the Alexandria database", "space_group": "R-3m", "cell": {"a": 9.14, "c": 13.316}, "sites": [["Sr", "6c", 0, 0, 0.345], ["Pd", "18f", 0.2918, 0, 0], ["Pd", "18h", 0.1591, 0.8409, 0.1817], ["Cu", "6c", 0, 0, 0.0936], ["Cu", "9d", 0.5, 0, 0.5]]}}, "values": {"formation_energy_eV_per_atom": -0.26, "energy_above_hull_meV_per_atom": 37, "cohesive_energy_eV_per_atom": 4.06, "band_gap_eV": 0.0, "states_at_fermi_level_per_eV_per_atom": 0.65, "unenhanced_sommerfeld_coefficient_mJ_per_K2_per_mol_of_atoms": 1.54, "density_g_per_cm3": 9.49, "volume_Å3_per_atom": 16.31, "magnetic_order": "none", "dimensions_of_bonding": 3, "is_polar": false, "nearest_neighbours_Å": {"Cu–Cu": 2.45, "Pd–Cu": 2.55, "Sr–Pd": 3.22}, "neighbours": {"Sr": "15 Pd at 3.22 to 3.53 Å, 4 Cu (1 at 3.32 and 3 at 3.51 Å) and 1 Sr at 4.06 Å", "Pd1": "4 Cu (2 at 2.58 and 2 at 2.90 Å), 6 Pd (2 at 2.63, 2 at 2.74 and 2 at 2.75 Å) and 2 Sr at 3.22 Å [distorted icosahedron]", "Pd2": "3 Cu (2 at 2.55 and 1 at 2.74 Å), 6 Pd (2 at 2.74, 2 at 2.75 and 2 at 2.77 Å) and 3 Sr (1 at 3.28, 1 at 3.29 and 1 at 3.53 Å)", "Cu1": "4 Cu (1 at 2.45 and 3 at 2.78 Å), 9 Pd (3 at 2.74 and 6 at 2.90 Å) and 1 Sr at 3.32 Å", "Cu2": "8 Pd (4 at 2.55 and 4 at 2.58 Å), 2 Cu at 2.78 Å and 2 Sr at 3.51 Å [icosahedron]"}, "lowest_mixture_of_other_formulas": [{"formula": "PdCu", "space_group": "Pm-3m", "share_of_atoms": 0.526, "formation_energy_eV_per_atom": -0.124, "structure_is_from": "the Materials Project"}, {"formula": "Sr2Pd7", "space_group": "R-3m", "share_of_atoms": 0.474, "formation_energy_eV_per_atom": -0.489, "structure_is_from": "Alexandria"}], "energy_above_that_mixture_meV_per_atom": 37}, "notes_on_the_results": {"notes": ["No lower state came from starting with parallel or opposed spins."]}, "run_times": {"relaxation_and_ground_state": ["The learned potential PET-MAD, first guess at the structure, which DFT may not use (19 atoms): 11 s on 4 vCPUs (AMD EPYC).", "r²SCAN single point, 3 runs (19 atoms): from 21 s (5×5×5 k-mesh, light settings) to 40 s (32 k-points, spin-polarised) on 4 vCPUs (Intel Xeon), summing to 92 s.", "r²SCAN single point, 9 runs: from 10 s (19 atoms, 5×5×5 k-mesh, spin-polarised, light settings) to 37 s (38 atoms, 4×4×4 k-mesh, spin-polarised, light settings) on 16 vCPUs, summing to 3.4 min.", "r²SCAN relaxation, 2 runs (19 atoms): 15 s (112 k-points, 5 steps) and 42 s (400 k-points, 4 steps) on 16 vCPUs (Intel Xeon).", "r²SCAN single point with band energies (19 atoms, 175 k-points, bands at 98 k-points): 26 s on 16 vCPUs (Intel Xeon).", "Together these used 83 vCPU-minutes."]}}